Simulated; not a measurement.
{"formula": "B4C", "space_group": "R-3m", "property": "relaxed structure and ground state", "method": {"name": "r²SCAN", "program": "ABINIT 10.8.3", "in_general": "The crystal is relaxed with density functional theory in ABINIT, a plane-wave PAW code, using r²SCAN, a meta-GGA functional, with spin. DFT starts from a learned potential's guess (PET-MAD or PET-OMat) where that lies near the starting structure, and from the starting structure too where the guess goes far. A few collinear magnetic orders are tried wherever a moment survives, and the relaxation keeps the starting symmetry unless such an order lowers it. All this is at 0 K, for perfectly ordered crystals, without zero-point energy, spin–orbit coupling, a Hubbard U or long-range dispersion forces. ABINIT's PAW files are the JTH set, which was made with PBE.", "caveats": ["This is the ideal B₁₂(CCC) structure that was first published. Real boron carbide has mostly B₁₁C icosahedra and C–B–C chains, and a model of that is calculated apart."]}, "structure": {"cell": {"a": 5.634, "c": 12.077}, "sites": [["B", "18h", 0.108, 0.892, 0.386], ["B", "18h", 0.1659, 0.8341, 0.1404], ["C", "3a", 0, 0, 0], ["C", "6c", 0, 0, 0.1098]], "relaxed_in": "r²SCAN", "starting_structure": "a calculated one from the Materials Project", "before_relaxation": {"space_group": "R-3m", "cell": {"a": 5.634, "c": 12.077}, "sites": [["B", "18h", 0.108, 0.892, 0.3861], ["B", "18h", 0.1659, 0.8341, 0.1405], ["C", "3a", 0, 0, 0], ["C", "6c", 0, 0, 0.1099]]}}, "values": {"volume_Å3_per_atom": 7.38, "density_g_per_cm3": 2.49, "formation_energy_eV_per_atom": -0.044, "band_gap_eV": 1.79, "least_direct_gap_eV": 1.83, "magnetic_order": "none"}, "notes_on_the_results": {"notes": ["Relaxed B₄C: space group R-3m, 15 atoms in the primitive cell, 7.38 Å³ per atom, 2.49 g/cm³", "Neighbours: B1 has 6 B at 1.71 to 1.83 Å. B2 has 1 C at 1.66 Å and 5 B (2 at 1.75, 2 at 1.78 and 1 at 1.79 Å). C1 has 2 C at 1.33 Å (180° apart). C2 has 1 C at 1.33 Å and 3 B at 1.66 Å.", "Formation energy: −0.044 eV per atom, from α-rhombohedral B (space group R-3m) and graphite (space group P6_3/mmc).", "Magnetism: no moments survive from a start with parallel spins.", "Band gap (r²SCAN): 1.79 eV, indirect, from a point near k = (0.33, 0, 0.29) to a point near k = (0.54, 0, 0.17). At their nearest, the two edges' k-points lie 0.28 Å⁻¹ apart. The least direct gap is 1.83 eV, at the zone-boundary point k = (0.5, 0, 0.5). Here k is in the reciprocal axes of the conventional cell."]}, "run_times": {"this_calculation": ["The learned potential PET-MAD, first guess at the structure, which DFT may not use (15 atoms): 11 s on 4 vCPUs (AMD EPYC).", "ABINIT, r²SCAN single point, 2 runs (15 atoms): 65 s (243 k-points) and 71 s (50 k-points, spin-polarised, light settings) on 16 vCPUs (AMD EPYC).", "The learned potential PET-OMat, finite-difference Hessian to precondition DFT's relaxation (15 atoms): 10 s on 4 vCPUs (AMD EPYC).", "ABINIT, r²SCAN relaxation (15 atoms, 50 k-points, 2 steps): 91 s on 16 vCPUs (AMD EPYC).", "ABINIT, r²SCAN single point with band energies (15 atoms, 80 k-points, bands at 109 k-points): 85 s on 16 vCPUs (AMD EPYC).", "Together these used 85 vCPU-minutes."]}}